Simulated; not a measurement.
{"formula": "KVCl5", "space_group": "Imm2", "property": "orbital make-up of the electronic states", "method": {"name": "r²SCAN+U+rVV10 (U = 1 eV on V), with Löwdin's projections of the states", "program": "our DFT code", "known_error": "In our tests on eleven compounds of Cr to Ni, VASP's U, which acts on other orbitals than our DFT code's, gave the d states 1 to 9 points more of the valence edge, in one made the lowest empty state another band's, and moved the d states' centre up by up to 0.4 eV and the anion's p down by up to 0.6 in the five where those were compared, while another choice of orbitals often changes a share by 10 to 60% of itself."}, "notes": ["Our DFT code projects the states on free atoms' orbitals, made orthogonal by Löwdin's method, and our own script averages over energy, so counts and shares are approximate.", "A shell's centre is the mean energy of the middle 80% of its filled states, over all its element's atoms, and its marks are the means around their 10% and 90% points. Its count includes its share of the bonds, so a formally empty shell has one too.", "Energies are from the valence-band top, and states are counted down to −17 eV. A shell may have gaps between its marks, so its centre is a mean and needn't be a level. Weight in a distant band can pull a mark far out, and the centre too.", "The U lowers the filled states of the shell that it acts on and raises the empty ones, so these figures depend on its size.", "The shares of the highest filled and the lowest empty state are means over any states that are degenerate with them. Those within 0.3 eV can differ, since a flatter band nearby can outweigh that state.", "The rest of the states lies in shells that aren't named, such as most elements' outer s, or in no orbital, as between the atoms. Most metals' empty p shells aren't projected on, so their neighbours' counts and shares take in part of that weight.", "The remaining notes are on the crystal's structure and ground state.", "In our tests on five chlorides and bromides, the gap in r²SCAN with a U was up to 1.5 eV too narrow.", "r²SCAN+U+rVV10 can choose the wrong magnetic order, or give one to a crystal that really has none.", "A U can give moments to a compound with one d electron that really has none, as it does the metal SrVO₃, and VO₂, whose ions really pair."], "caution": "The crystal's structure or ground state is in some doubt; see the notes after the results.", "values": {"filled_shells": {"K 3p": {"electrons_per_atom": 6.0, "centre_eV": -12.13, "lower_mark_eV": -12.2, "upper_mark_eV": -12.1}, "V 3d": {"electrons_per_atom": 3.4, "centre_eV": -2.74, "lower_mark_eV": null, "upper_mark_eV": -0.1}, "Cl 3p": {"electrons_per_atom": 5.4, "centre_eV": -2.14, "lower_mark_eV": -3.6, "upper_mark_eV": -0.7}}, "shares_within_0.3_eV_of_the_valence_band_top_percent": {"V 3d": 58, "Cl 3p": 40, "the rest": 2}, "shares_within_0.3_eV_of_the_conduction_band_bottom_percent": {"V 3d": 76, "Cl 3p": 22, "the rest": 2}, "shares_of_the_highest_filled_state_percent": {"V 3d": 56, "Cl 3p": 43, "the rest": 1}, "shares_of_the_lowest_empty_state_percent": {"V 3d": 78, "Cl 3p": 20, "the rest": 2}, "other_spins_edge_below_the_valence_band_top_eV": 0.39, "other_spins_edge_above_the_conduction_band_bottom_eV": 0.76, "top_and_bottom_have_opposite_spins": false}, "structure": {"cell": {"a": 7.829, "b": 10.049, "c": 5.694}, "sites": [["K", "2a", 0, 0, 0], ["V", "2b", 0, 0.5, 0.0041], ["Cl", "2b", 0, 0.5, 0.6214], ["Cl", "4c", 0.2056, 0, 0.5098], ["Cl", "4d", 0, 0.2977, 0.1547]], "relaxed_in": "r²SCAN+U+rVV10 (U = 1 eV on V)", "starting_structure": "a calculated one from the Alexandria database"}, "ground_state": {"method": "r²SCAN+U+rVV10", "program": "our DFT code", "energy_above_hull_meV_per_atom": 96, "magnetic_order": "ferromagnetic", "kind_of_order_is_decided_in_this_method": false}, "notes_on_the_results": {"notes": ["Part of V 3d lies far down, among the s bands, which pull its lower mark down to −5.8 eV, so that isn't given as a value.", "The highest energy at which K 3p holds most of the states is −12.03 eV, and the next band begins 7.75 eV above that.", "The remaining notes are on the crystal's structure and ground state.", "The crystal's relaxation moved far from the starting structure.", "The magnetic order is undecided, since the lowest states are too close to rank with confidence.", "The gap depends on the order: in r²SCAN+U+rVV10 and on the same k-points, another state, with opposed spins and no net moment, has a gap that is 0.06 eV wider.", "The electrons with a U may settle in several states, and this is the lowest that a search found in this cell."]}, "run_times": {"this_property": ["Our DFT code, r²SCAN+U+rVV10 single point with density of states (7 atoms, 5×5×5 k-mesh, 11×11×11 k-mesh for the density of states, spin-polarised): 99 s on 16 vCPUs (Intel Xeon)."]}}